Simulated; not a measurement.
{"formula": "HfCrCo", "space_group": "Imma", "property": "orbital make-up of the electronic states", "method": {"name": "r²SCAN, with Löwdin's projections of the states", "program": "our DFT code", "known_error": "In our tests on 61 crystals, our DFT code and VASP agreed within 0.05 eV on a centre and 1 point on a share nine times in ten, but another choice of orbitals often changes a share by 10 to 60% of itself, and typically moves a centre by 0.1 eV, or by 0.3 for an early metal's d and 0.7 for a metal's p."}, "notes": ["Our DFT code projects the states on free atoms' orbitals, made orthogonal by Löwdin's method, and our own script averages over energy, so counts and shares are approximate.", "A shell's centre is the mean energy of the middle 80% of its filled states, over all its element's atoms, and its marks are the means around their 10% and 90% points. Its count includes its share of the bonds, so a formally empty shell has one too.", "Energies are from the Fermi level, and states are counted down to −12 eV, or −17 for Hf 5d and Cr 3d. A shell may have gaps between its marks, so its centre is a mean and needn't be a level. Weight in a distant band can pull a mark far out, and the centre too.", "Densities of states are of both spins, and are converged to about 5%, except beside narrow peaks and in dips. Those at the Fermi level are averaged over about 0.1 eV, so beside a steep edge they take in its tail.", "The rest of the states lies in shells that aren't named, such as most elements' outer s, or in no orbital, as between the atoms. Most metals' empty p shells aren't projected on, so their neighbours' counts and shares take in part of that weight.", "These states are calculated without spin–orbit coupling, which would split Hf 5d.", "The remaining notes are on the crystal's structure and ground state.", "r²SCAN puts the magnetic metals Cr, Fe and Co too low in energy beside many of their compounds, so one that has been made can seem unstable, most of all where that element is among its competing phases.", "r²SCAN can give a metal moments that are too large, or that the real one lacks, and can choose the wrong order."], "structure": {"cell": {"a": 4.747, "b": 5.088, "c": 7.168}, "sites": [["Hf", "4e", 0, 0.25, 0.6226], ["Cr", "4c", 0.25, 0.25, 0.25], ["Co", "4a", 0, 0, 0]], "relaxed_in": "r²SCAN", "starting_structure": "a calculated one from the Alexandria database"}, "values": {"filled_shells": {"Hf 5d": {"electrons_per_atom": 3.1, "centre_eV": -2.32, "lower_mark_eV": -4.3, "upper_mark_eV": -0.7}, "Cr 3d": {"electrons_per_atom": 5.1, "centre_eV": -2.13, "lower_mark_eV": -3.9, "upper_mark_eV": -0.6}, "Co 3d": {"electrons_per_atom": 7.9, "centre_eV": -1.88, "lower_mark_eV": -3.4, "upper_mark_eV": -0.6}}, "states_at_the_fermi_level_per_eV_per_atom": 0.69, "mean_states_per_eV_per_atom_in_ranges_from_the_fermi_level": {"−1.5 to 0 eV": 1.2, "−0.3 to 0 eV": 0.64, "0 to 0.3 eV": 0.81, "0 to 1.5 eV": 0.9}, "shares_at_the_fermi_level_percent": {"Co 3d": 33, "Cr 3d": 30, "Hf 5d": 26, "the rest": 11}, "states_at_the_fermi_level_per_eV_per_atom_of_its_element": {"Hf 5d": 0.53, "Cr 3d": 0.62, "Co 3d": 0.69}}, "ground_state": {"method": "r²SCAN", "program": "our DFT code", "energy_above_hull_meV_per_atom": 169, "magnetic_order": "antiferromagnetic"}, "notes_on_the_results": {"notes": ["Within 1.5 eV of the Fermi level the density of states, per eV and atom and averaged over about 0.1 eV, is highest (1.70) at −0.70 eV. Within 1.5 eV of the Fermi level it is lowest (0.62) at −0.15 eV."]}, "run_times": {"this_property": ["Our DFT code, r²SCAN single point with density of states (6 atoms, 9×9×9 k-mesh, 4,352-point k-mesh for the density of states, spin-polarised): 79 s on 16 vCPUs (AMD EPYC)."]}}